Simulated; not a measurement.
{"formula": "HfZrN2", "space_group": "R-3m", "property": "surface energy and work function", "of": {"face": "(1 0 -1 1)", "termination": "half a plane of Hf, with N at 0.70 Å beneath it as cut"}, "method": {"name": "r²SCAN on a slab", "program": "dft", "known_error": "In our r²SCAN tests, work functions were 0.2 eV too low on average and up to 0.7 (37 faces of 16 crystals), and five elements' mean surface energies within 21% of measurement; compounds' are untested."}, "notes": ["The surface stress is rough: in our test on one face of a metal, it went from 0.8 to 1.9 N/m with the mesh and the thickness.", "The cut leaves half of one plane on each side, and a face that ends in a whole plane can have very different values.", "The slab is bare and stoichiometric. A learned potential (PET-OMat) chose its cut and starting positions, from which r²SCAN relaxed it. A reconstruction may have been missed, and no other thickness was tried.", "The values leave out spin–orbit coupling."], "structure": {"cell": {"a": 3.216, "c": 15.854}, "sites": [["Hf", "3a", 0, 0, 0], ["Zr", "3b", 0, 0, 0.5], ["N", "6c", 0, 0, 0.2538]], "relaxed_in": "r²SCAN", "starting_structure": "a calculated one from the Materials Project", "slab": {"atoms": 48, "thickness_A": 16.5, "surface_cell": {"a": 3.22, "b": 10.73, "gamma": 90.0}}}, "values": {"surface_energy_J_per_m2": 2.31, "work_function_eV": 3.57, "tensile_surface_stress_averaged_over_directions_N_per_m": 0.6, "outer_atoms_move_out_from_slab_middle_A": {"Hf": -0.2}}, "ground_state": {"method": "r²SCAN", "program": "dft", "energy_above_hull_meV_per_atom": 50, "magnetic_order": "none"}, "notes_on_the_results": {"notes": ["The cut breaks 17.4 Hf–N (2.24 Å), 17.4 Hf–Zr (3.23 Å), 11.6 Hf–Hf (3.22 Å), 11.6 Zr–N (2.31 Å) and 11.6 Zr–Zr (3.22 Å) bonds per nm², for the two new faces together.", "Another cut of this face gives 2.36 J/m², as the mean of its two sides.", "Another cut of this face gives 2.28 J/m², as the mean of its two sides.", "The remaining notes are on the crystal's structure and ground state.", "The crystal lies 50 meV per atom above another structure of this formula, one from Alexandria in space group P6_3/mmc."]}, "run_times": {"this_property": ["The learned potential PET-OMat, first guess at the structure, which DFT may not use (4 atoms): 9 s on 4 vCPUs (Intel Xeon).", "The learned potential PET-OMat, screening and relaxations of candidate slabs, 3 runs (at most 112 atoms): from 26 s (1 face) to 95 s (13 faces) on 16 vCPUs, summing to 2.6 min.", "r²SCAN relaxation in a fixed cell (28 atoms, 72 k-points, cell with vacuum, 6 steps): 4 s on one H100 GPU.", "r²SCAN single point (28 atoms, 153 k-points, cell with vacuum): 47 s on 16 vCPUs (Intel Xeon).", "r²SCAN single point (4 atoms, 4,437 k-points): 50 s on 4 vCPUs (Intel Xeon 6975P-C).", "r²SCAN relaxation in a fixed cell, 5 runs (cell with vacuum): from 30 s (24 atoms, 84 k-points, 6 steps) to 2.2 min (48 atoms, 42 k-points, 6 steps) on 16 vCPUs (AMD EPYC), summing to 5.7 min.", "r²SCAN single point, 8 runs: from 19 s (24 atoms, 170 k-points, cell with vacuum) to 2.3 min (48 atoms, 90 k-points, cell with vacuum) on 16 vCPUs (AMD EPYC), summing to 6.4 min.", "r²SCAN single point (4 atoms, 4,080 k-points): 80 s on 4 vCPUs (AMD EPYC).", "Together these used 4.3 vCPU-hours and 4 s of an H100.", "These runs were for 6 cuts of its faces together."]}}